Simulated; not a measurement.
{"formula": "Sc2ZrAlO", "space_group": "P4/mmm", "property": "relaxed structure and formation energy", "method": {"name": "r²SCAN", "program": "dft", "known_error": "On compounds other than oxides and halides in our tests, it missed measured formation enthalpies by 0.06 eV per atom and volumes by 1.6% on average. Its competing phases and elements may have used any of our builds. Put on one zero, their energies agreed within 0.13 meV per atom in nine of ten, but about one magnetic run in fifty ended in another state."}, "notes": ["A learned potential took the relaxation's first steps, and DFT finished it. No distortion of lower symmetry was looked for, except any that an order of spins or orbitals brings, so the crystal may be unstable against one.", "The hull is built from a list of measured and predicted phases of these elements, in the same method. Most of those were relaxed by a learned potential and then loosely by DFT, which in a few left the potential's cell as it was.", "In our tests the cohesive energies of 22 transition metals missed by 0.4 eV per atom on average, and a compound carries its elements' errors in proportion.", "The states at the Fermi level are averaged over about 0.1 eV.", "The formation energy is relative to hcp Sc (ferromagnetic in r²SCAN, unlike the real metal; the moments lower that metal by about 40 meV per Sc atom), ω-Zr (lower in r²SCAN than its usual form), fcc Al and O₂ molecules.", "Our list of phases has no other structure of this formula, so none was compared."], "values": {"formation_energy_eV_per_atom": -1.483, "energy_above_hull_meV_per_atom": 66, "cohesive_energy_eV_per_atom": 5.52, "band_gap_eV": 0.0, "states_at_fermi_level_per_eV_per_atom": 0.6, "unenhanced_sommerfeld_coefficient_mJ_per_K2_per_mol_of_atoms": 1.4, "density_g_per_cm3": 4.41, "volume_Å3_per_atom": 16.89, "magnetic_order": "none", "dimensions_of_bonding": 3, "is_polar": false, "nearest_neighbours_Å": {"Sc–O": 2.15, "Zr–O": 2.29, "Zr–Al": 3.03}, "neighbours": {"Sc": "2 O at 2.15 Å (180° apart), 4 Sc at 3.03 Å, 4 Zr at 3.14 Å and 4 Al at 3.14 Å", "Zr": "2 O at 2.29 Å (180° apart), 4 Al at 3.03 Å and 8 Sc at 3.14 Å", "Al": "4 Zr at 3.03 Å and 8 Sc at 3.14 Å [cuboctahedron]", "O": "4 Sc at 2.15 Å and 2 Zr at 2.29 Å [OSc₄Zr₂ octahedron]"}, "lowest_mixture_of_other_formulas": [{"formula": "Sc3AlO", "space_group": "Pm-3m", "share_of_atoms": 0.571, "formation_energy_eV_per_atom": -1.565, "structure_is_from": "OQMD"}, {"formula": "Zr3Al", "space_group": "Pm-3m", "share_of_atoms": 0.206, "formation_energy_eV_per_atom": -0.309, "structure_is_from": "the Materials Project"}, {"formula": "Sc2O3", "space_group": "Ia-3", "share_of_atoms": 0.143, "formation_energy_eV_per_atom": -3.857, "structure_is_from": "the Materials Project"}, {"formula": "Zr4Al3", "space_group": "P6/mmm", "share_of_atoms": 0.08, "formation_energy_eV_per_atom": -0.512, "structure_is_from": "the Materials Project"}], "energy_above_that_mixture_meV_per_atom": 66}, "structure": {"cell": {"a": 4.291, "c": 4.588}, "sites": [["Sc", "2e", 0, 0.5, 0.5], ["Zr", "1a", 0, 0, 0], ["Al", "1c", 0.5, 0.5, 0], ["O", "1b", 0, 0, 0.5]], "relaxed_in": "r²SCAN", "before_relaxation": {"source": "a calculated one from the Alexandria database", "space_group": "P4/mmm", "cell": {"a": 4.318, "c": 4.6}, "sites": [["Sc", "2e", 0, 0.5, 0.5], ["Zr", "1a", 0, 0, 0], ["Al", "1c", 0.5, 0.5, 0], ["O", "1b", 0, 0, 0.5]]}}, "notes_on_the_results": {"notes": ["No lower state came from starting with parallel or opposed spins."]}, "run_times": {"relaxation_and_ground_state": ["The learned potential PET-MAD, first guess at the structure, which DFT may not use (5 atoms): 14 s on 4 vCPUs (AMD EPYC).", "r²SCAN single point, 14 runs: from 5 s (5 atoms, 400 k-points, light settings) to 21 s (10 atoms, 192 k-points, spin-polarised, light settings) on 4 vCPUs (AMD EPYC), summing to 2.6 min.", "r²SCAN relaxation (5 atoms, 432 k-points, 5 steps): 13 s on 4 vCPUs (AMD EPYC).", "r²SCAN single point with band energies (5 atoms, 500 k-points, bands at 242 k-points): 11 s on 4 vCPUs (AMD EPYC).", "Together these used 13 vCPU-minutes."]}}